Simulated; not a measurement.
{"formula": "Ba3ZrRu2O9", "space_group": "P6_3/mmc", "property": "optical response and colour of a metal", "method": {"name": "r²SCAN", "program": "dft", "known_error": "In our tests on 21 metals, its reflectance near 633 nm missed the measured one by 4 percentage points in the median, but by 19 to 28 in copper, TiN and AuAl₂, and in an earlier test by 38 in VN."}, "notes": ["The spectrum is that of independent particles, without local fields or spin–orbit coupling. The free electrons' damping isn't calculated, but taken as 0.1 eV. The transitions between bands are smeared by 0.1 eV, and their lifetimes, which would smooth peaks and dips, are left out.", "A reflectance is a flat surface's at normal incidence, and the colour is that of its mirror reflection in daylight. They and ε are means over polarisations. The film is free-standing and has that mean ε, and the sunlight is AM1.5G. The sphere is far smaller than the wavelength, and a value for a range is a mean over photon energy. The dip is the lowest clear local minimum from 390 to 750 nm, and its place is only rough.", "These are the figures of the magnetic order that is given, and can change much with that order. The plasma energy and colour can be far off if the moments are false.", "The lowest plasmon is taken as the first energy at which ε₁ rises through zero with an ε₂ under 2, or under 5 if that zero is sharp. The strongest peak of energy loss can lie far higher.", "The remaining notes are on the crystal's structure and ground state.", "Without a U, r²SCAN can turn an insulating oxide or halide with moments into a metal.", "r²SCAN can give a metal moments that are too large, or that the real one lacks, and can choose the wrong order."], "caution": "The crystal's structure or ground state is in some doubt; see the notes after the results.", "values": {"unscreened_plasma_energy_of_free_electrons_eV": 0.97, "least_unscreened_plasma_energy_over_polarisations_eV": 0.6, "polarisation_of_plasmon_and_onset": "along c", "lowest_plasmon_eV": 2.38, "interband_onset_eV": null, "width_of_clear_window_above_plasmon_eV": 0.0, "reflectance_percent": {"450 nm": 17, "550 nm": 29, "633 nm": 26, "650 nm": 25}, "permittivity_at_633_nm": {"ε1": 4.4, "ε2": 5.3}, "dip_in_reflectance": {"wavelength_nm": 500, "reflectance_percent": 14}, "interband_ε2": {"0.5 eV": 4.4, "0.75 eV": 1.7, "1 eV": 4.1, "1.25 eV": 3.1, "1.5 eV": 2.4, "2 eV": 5.1, "3 eV": 2.1, "5 eV": 3.0}, "colour_CIELAB": {"L*": 58, "a*": 2, "b*": 17, "C*": 17}, "sunlight_absorbed_by_an_opaque_piece_percent": 79, "daylight_through_a_10_nm_film_percent": 82, "width_of_hyperbolic_range_eV": 0.09, "absorption_of_a_small_sphere_in_water_um2_per_um3": {"400 to 700 nm": 7.5, "700 to 1350 nm": 4.2}, "mean_interband_ε2_from_800_to_2500_nm": 3.0}, "structure": {"cell": {"a": 5.804, "c": 14.29}, "sites": [["Ba", "2b", 0, 0, 0.25], ["Ba", "4f", "1/3", "2/3", 0.0922], ["Zr", "2a", 0, 0, 0], ["Ru", "4f", "1/3", "2/3", 0.6637], ["O", "6h", 0.5105, 0.021, 0.25], ["O", "12k", 0.1704, 0.3408, 0.5833]], "relaxed_in": "r²SCAN", "starting_structure": "a measured one from the Crystallography Open Database"}, "ground_state": {"method": "r²SCAN", "program": "dft", "energy_above_hull_meV_per_atom": 6, "magnetic_order": "ferromagnetic", "kind_of_order_is_decided_in_this_method": false}, "notes_on_the_results": {"notes": ["The free electrons' plasma energy is 0.97 eV (0.6 across c and 1.5 along c). The plasmon is given for light polarised along c, where the crystal conducts best. That polarisation's ε₁ first rises through zero at 0.63 eV, but with an ε₂ of 3.8 that is too damped to count as a plasmon. With such a loss a zero counts only if its width is under a fifth of its energy, and this one's width is 0.17 eV, which depends on the assumed damping. The lowest zero that is sharp, or has little loss, is the plasmon at 2.38 eV. By axis, the lowest plasmons are: none under 8 eV (a zero at 0.48 eV is too damped) across c and 2.38 eV (a zero at 0.63 eV is too damped) along c.", "Up to 8 eV, the mean ε₂ of the transitions between bands has 5 peaks, of which the lowest in energy and the most prominent are 4.1 at 1.3 eV, 5.3 at 2.0 eV, 2.6 at 3.2 eV and 8.3 at 6.6 eV. For light polarised along c, the ε₂ of the transitions between bands is already over 1 at 0.3 eV, the lowest energy that is looked at, so no onset is given. But it falls under 1 higher up. Counting only energies below 5 eV, it stays there longest from 2.40 eV, and that stretch ends at 3.15 eV. It is over 1 at the plasmon, so no clear window, in which it would stay under 1, opens there.", "At 633 nm, by axis, ε is 5.4 + 0.10i across c and 2.6 + 16i along c. Depending on the polarisation, it reflects 16% across c and 47% along c, a contrast of 31 points.", "Between 0.5 and 5 eV, a small sphere of it in water absorbs with its most prominent peak at 2.24 eV, where its cross-section for each volume is 30 μm² per μm³ and ε is −2.7 + 2.4i for the polarisation that absorbs most. The sphere's plasmon needs ε₁ near −3.5 and a small ε₂.", "From 2.18 eV to 2.27 eV the crystal is hyperbolic: ε₁ is negative for one polarisation and positive for another, and in both larger in size than ε₂. The loss matters least at 2.24 eV, where ε is 6.1 + 0.32i across c and −2.7 + 2.4i along c. Its lower end is set by the negative ε₁, and just beyond it ε is −4.5 + 4.6i along c. Its upper end is set by the negative ε₁, and just beyond it ε is −1.7 + 1.8i along c.", "The remaining notes are on the crystal's structure and ground state.", "The magnetic order is undecided, since the lowest states are too close to rank with confidence.", "The Ru ions lie on a symmetry axis and, by a rough count from the net moment, may have their d level partly filled. Uniform strains that split it led to no clearly lower state, but no run started from a Jahn–Teller distortion that alternates from ion to ion. So r²SCAN could have missed a gap that needs such a distortion, or an order of the orbitals or charges.", "The ground state leaves out spin–orbit coupling, which is strong on Ru, and can change or remove the moments, and with them the order and any gap."]}, "run_times": {"this_property": ["r²SCAN single point with independent-particle optics (30 atoms, 324 k-points, 189 empty bands, spin-polarised): 3.4 h on 16 vCPUs (AMD EPYC)."]}}